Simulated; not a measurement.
{"formula": "Ag3FeO4", "space_group": "I-42m", "property": "orbital make-up of the electronic states", "method": {"name": "r²SCAN+U (U = 2.5 eV on Fe), with Löwdin's projections of the states", "program": "our DFT code", "known_error": "In our tests on eleven compounds of Cr to Ni, VASP's U, which acts on other orbitals than our DFT code's, gave the d states 1 to 9 points more of the valence edge, in one made the lowest empty state another band's, and moved the d states' centre up by up to 0.4 eV and the anion's p down by up to 0.6 in the five where those were compared, while another choice of orbitals often changes a share by 10 to 60% of itself."}, "notes": ["Our DFT code projects the states on free atoms' orbitals, made orthogonal by Löwdin's method, and our own script averages over energy, so counts and shares are approximate.", "A shell's centre is the mean energy of the middle 80% of its filled states, over all its element's atoms, and its marks are the means around their 10% and 90% points. Its count includes its share of the bonds, so a formally empty shell has one too.", "What a shell has below the lowest energy that is counted, as in the 2s bands of N, O and F, is left out, so its count can be short.", "Energies are from the Fermi level, and states are counted down to −12 eV. A shell may have gaps between its marks, so its centre is a mean and needn't be a level. Weight in a distant band can pull a mark far out, and the centre too.", "The U lowers the filled states of the shell that it acts on and raises the empty ones, so these figures depend on its size.", "Densities of states are of both spins, and are converged to about 5%, except beside narrow peaks and in dips. Those at the Fermi level are averaged over about 0.1 eV, so beside a steep edge they take in its tail.", "The rest of the states lies in shells that aren't named, such as most elements' outer s, or in no orbital, as between the atoms. Most metals' empty p shells aren't projected on, so their neighbours' counts and shares take in part of that weight.", "The remaining notes are on the crystal's structure and ground state.", "r²SCAN+U can choose the wrong magnetic order, or give one to a crystal that really has none."], "caution": "The crystal's structure or ground state is in some doubt; see the notes after the results.", "structure": {"cell": {"a": 4.959, "c": 9.555}, "sites": [["Ag", "2a", 0, 0, 0], ["Ag", "4d", 0, 0.5, 0.25], ["Fe", "2b", 0, 0, 0.5], ["O", "8i", 0.2171, 0.2171, 0.3943]], "relaxed_in": "r²SCAN+U (U = 2.5 eV on Fe)", "starting_structure": "a calculated one from the Alexandria database"}, "values": {"filled_shells": {"Ag 4d": {"electrons_per_atom": 9.7, "centre_eV": -2.68, "lower_mark_eV": -4.7, "upper_mark_eV": -0.9}, "Fe 3d": {"electrons_per_atom": 5.7, "centre_eV": -5.49, "lower_mark_eV": -6.8, "upper_mark_eV": -1.5}, "O 2p": {"electrons_per_atom": 5.1, "centre_eV": -3.43, "lower_mark_eV": -5.6, "upper_mark_eV": -0.6}}, "states_at_the_fermi_level_per_eV_per_atom": 0.49, "mean_states_per_eV_per_atom_in_ranges_from_the_fermi_level": {"−1.5 to 0 eV": 1.04, "−0.3 to 0 eV": 0.61, "0 to 0.3 eV": 0.39, "0 to 1.5 eV": 0.18}, "shares_at_the_fermi_level_percent": {"O 2p": 54, "Ag 4d": 36, "Fe 3d": 6, "the rest": 4}, "states_at_the_fermi_level_per_eV_per_atom_of_its_element": {"Ag 4d": 0.46, "Fe 3d": 0.22, "O 2p": 0.53}}, "ground_state": {"method": "r²SCAN+U", "program": "our DFT code", "energy_above_hull_meV_per_atom": 211, "magnetic_order": "ferromagnetic"}, "notes_on_the_results": {"notes": ["Within 1.5 eV of the Fermi level the density of states, per eV and atom and averaged over about 0.1 eV, is highest (1.27) at −1.20 eV. Within 1.5 eV of the Fermi level it is lowest (0.006) at +0.90 eV.", "The remaining notes are on the crystal's structure and ground state.", "The Fe ions lie on a symmetry axis and, by a rough count from the net moment, may have their d level partly filled. Uniform strains that split it led to no clearly lower state, but no run started from a Jahn–Teller distortion that alternates from ion to ion. So r²SCAN+U could have missed a gap that needs such a distortion, or an order of the orbitals or charges.", "The electrons with a U may settle in several states, and this is the lowest that a search found in this cell.", "The crystal comes out as a metal with its U, which suits insulators: a U favours moments, and an order of charges or orbitals that would open a gap can be missed."]}, "run_times": {"this_property": ["Our DFT code, r²SCAN+U single point with density of states (8 atoms, 8×8×8 k-mesh, 15×15×15 k-mesh for the density of states, spin-polarised): 28 s on 16 vCPUs (AMD EPYC)."]}}